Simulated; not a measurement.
{"formula": "CaCuScTe3", "space_group": "Pnma", "property": "electric field gradients and quadrupole couplings", "method": {"name": "r²SCAN+rVV10", "program": "dft", "known_error": "In our tests on 74 crystals, 83 quadrupole couplings of various elements lay typically 10% from the measured ones, and within 25% four times in five, though small ones can be far off."}, "notes": ["The gradients are for atoms at rest. Vzz is the tensor's principal value of largest size. A coupling is the size of eQVzz/h, for the isotope's tabulated quadrupole moment Q (Stone, IAEA, INDC(NDS)-0833, 2021). A site's number counts its element's sites in the structure's order.", "Spin–orbit coupling is left out, which can move the gradients at and beside Te. In our tests it moved some heavy elements' by next to nothing, and Bi's in Bi₂Se₃ by over half.", "The remaining notes are on the crystal's structure and ground state.", "r²SCAN+rVV10 puts Cu's and Ag's filled d levels too high, so such a compound's gap is typically 0.6 to 1.1 eV too narrow, and can close.", "With spin–orbit coupling a gap in r²SCAN+rVV10 is usually too narrow, so it needn't be nearer the real one than the gap without."], "caution": "Some of these results are doubtful; see the notes after them.", "structure": {"cell": {"a": 13.859, "b": 4.132, "c": 11.193}, "sites": [["Ca", "4c", 0.2145, 0.25, 0.0517], ["Cu", "4c", 0.4939, 0.25, 0.5789], ["Sc", "4c", 0.0086, 0.25, 0.329], ["Te", "4c", 0.1117, 0.25, 0.56], ["Te", "4c", 0.3595, 0.25, 0.7486], ["Te", "4c", 0.3891, 0.25, 0.3803]], "relaxed_in": "r²SCAN+rVV10", "starting_structure": "a calculated one from the Open Quantum Materials Database"}, "values": {"sites": {"Ca": {"Vzz_1e21_V_per_m2": 1.38, "asymmetry": 0.78, "isotope": "43Ca", "quadrupole_coupling_size_MHz": 1.36, "highest_NQR_line_MHz": 0.273}, "Cu": {"Vzz_1e21_V_per_m2": 0.72, "asymmetry": 0.51, "Vzz_axis": "towards a neighbouring Te", "isotope": "63Cu", "quadrupole_coupling_size_MHz": 3.83, "highest_NQR_line_MHz": 1.99}, "Sc": {"Vzz_1e21_V_per_m2": -0.79, "asymmetry": 0.1, "isotope": "45Sc", "quadrupole_coupling_size_MHz": 4.19, "highest_NQR_line_MHz": 0.897}, "Te1": {"Vzz_1e21_V_per_m2": -2.47, "asymmetry": 0.4}, "Te2": {"Vzz_1e21_V_per_m2": 11.1, "asymmetry": 0.27}, "Te3": {"Vzz_1e21_V_per_m2": 14.6, "asymmetry": 0.86}}}, "ground_state": {"method": "r²SCAN+rVV10", "program": "dft", "energy_above_hull_meV_per_atom": 5, "magnetic_order": "none"}, "notes_on_the_results": {"notes": ["By Löwdin's projections, Cu's d orbitals hold 9.82 electrons, and dxy + dx²−y² − (dxz + dyz)/2 − dz² is +0.01, with z along the axis of Vzz. These counts move charge from anions to cations, so they compare only between sites with like neighbours, and to about 0.03 electron. A positive imbalance makes Vzz more positive, but uneven p orbitals, which aren't counted, often outweigh it.", "Where the asymmetry is near 1, Vzz's sign and axis say little.", "The remaining notes are on the crystal's structure and ground state.", "The ground state's band edges weren't searched for again with spin–orbit coupling, so its gap with that may be too wide."]}, "run_times": {"this_property": ["r²SCAN+rVV10 single point with electric field gradients (24 atoms, 72 k-points): 19 s on 16 vCPUs (AMD EPYC).", "r²SCAN+rVV10 single point (24 atoms, 72 k-points): 28 s on 16 vCPUs (AMD EPYC).", "Together these used 13 vCPU-minutes."]}}